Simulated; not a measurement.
{"formula": "Li2MgIn", "space_group": "Fm-3m", "property": "orbital make-up of the electronic states", "method": {"name": "r²SCAN, with Löwdin's projections of the states", "program": "our DFT code", "known_error": "In our tests on 61 crystals, our DFT code and VASP agreed within 0.05 eV on a centre and 1 point on a share nine times in ten, but another choice of orbitals often changes a share by 10 to 60% of itself, and typically moves a centre by 0.1 eV, or by 0.3 for an early metal's d and 0.7 for a metal's p."}, "notes": ["Our DFT code projects the states on free atoms' orbitals, made orthogonal by Löwdin's method, and our own script averages over energy, so counts and shares are approximate.", "A shell's centre is the mean energy of the middle 80% of its filled states, over all its element's atoms, and its marks are the means around their 10% and 90% points. Its count includes its share of the bonds, so a formally empty shell has one too.", "Energies are from the Fermi level, and states are counted down to −17 eV. A shell may have gaps between its marks, so its centre is a mean and needn't be a level. Weight in a distant band can pull a mark far out, and the centre too.", "Densities of states are of both spins, and are converged to about 5%, except beside narrow peaks and in dips. Those at the Fermi level are averaged over about 0.1 eV, so beside a steep edge they take in its tail.", "The rest of the states lies in shells that aren't named, such as most elements' outer s, or in no orbital, as between the atoms. Most metals' empty p shells aren't projected on, so their neighbours' counts and shares take in part of that weight.", "These states are calculated without spin–orbit coupling, which would split In 5p.", "The remaining notes are on the crystal's structure and ground state.", "A real form can lie above another if it is made at high pressure or temperature. DFT can also misrank two forms, as r²SCAN puts rutile above anatase, and hcp Co above bcc."], "structure": {"cell": {"a": 6.675}, "sites": [["Li", "8c", 0.25, 0.25, 0.25], ["Mg", "4a", 0, 0, 0], ["In", "4b", 0.5, 0.5, 0.5]], "relaxed_in": "r²SCAN", "starting_structure": "a calculated one from the Materials Project"}, "values": {"filled_shells": {"In 5s": {"electrons_per_atom": 1.5, "centre_eV": -5.51, "lower_mark_eV": -6.8, "upper_mark_eV": -2.3}, "In 5p": {"electrons_per_atom": 3.4, "centre_eV": -1.75, "lower_mark_eV": -3.6, "upper_mark_eV": -0.4}}, "states_at_the_fermi_level_per_eV_per_atom": 0.29, "mean_states_per_eV_per_atom_in_ranges_from_the_fermi_level": {"−1.5 to 0 eV": 0.36, "−0.3 to 0 eV": 0.3, "0 to 0.3 eV": 0.28, "0 to 1.5 eV": 0.24}, "shares_at_the_fermi_level_percent": {"In 5p": 69, "In 5s": 4, "the rest": 27}, "states_at_the_fermi_level_per_eV_per_atom_of_its_element": {"In 5s": 0.045, "In 5p": 0.8}}, "ground_state": {"method": "r²SCAN", "program": "our DFT code", "energy_above_hull_meV_per_atom": 23, "magnetic_order": "none"}, "notes_on_the_results": {"notes": ["Within 1.5 eV of the Fermi level the density of states, per eV and atom and averaged over about 0.1 eV, is highest (0.44) at −1.40 eV. It stays above half of that from −2.58 to +0.78 eV, which reaches beyond those 1.5 eV. Within 1.5 eV of the Fermi level it is lowest (0.21) at +1.15 eV.", "The remaining notes are on the crystal's structure and ground state.", "The crystal lies 23 meV per atom above another structure of this formula, one built by analogy with a form of Li₂MgSi, in space group P-43m."]}, "run_times": {"this_property": ["Our DFT code, r²SCAN single point with density of states (4 atoms, 9×9×9 k-mesh, 17×17×17 k-mesh for the density of states): 8 s on 4 vCPUs (AMD EPYC)."]}}